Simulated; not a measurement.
{"formula": "TbNi4Au", "space_group": "F-43m", "property": "surface energy and work function", "of": {"face": "(1 0 0)", "termination": "half a plane of Au, with 2 Ni at 0.87 Å beneath it as cut"}, "method": {"name": "r²SCAN on a slab", "program": "our DFT code", "known_error": "In our r²SCAN tests on four faces of Fe and Ni, work functions were 0.25 to 1.0 eV too low, and Fe's mean surface energy matched measurement; other magnets' are untested."}, "notes": ["The slab was started in the crystal's magnetic order, and no other was tried at the face.", "The surface stress is rough: in our test on one face of a metal, it went from 0.8 to 1.9 N/m with the mesh and the thickness.", "The moments are sizes, for each element's outermost atoms, however deep those lie. Each is within a sphere whose radius is about 0.4 of its atom's shortest bond, so a change in that bond at the face changes the value by that alone.", "The cut leaves half of one plane on each side, and a face that ends in a whole plane can have very different values.", "The cut breaks 25.0 Ni–Au (2.87 Å), 16.7 Ni–Ni (2.47 Å), 16.7 Tb–Ni (2.87 Å) and 8.3 Tb–Au (3.00 Å) bonds per nm², for the two new faces together.", "The slab is bare and stoichiometric. A learned potential (PET-OMat) chose its cut and starting positions, from which r²SCAN relaxed it. A reconstruction may have been missed, and no other thickness was tried.", "The values leave out spin–orbit coupling.", "The remaining notes are on the crystal's structure and ground state.", "Tb is calculated as trivalent, with its 4f electrons held in the core, so their moment and levels are left out. Its PAW file is pslibrary's, regenerated with an added f projector that was set by agreement with VASP.", "The ground state's values with spin–orbit coupling are our DFT code's without it, plus the changes that VASP finds in r²SCAN, since our DFT code can't add it with our PAW files that hold 4f electrons in the core."], "caution": "The crystal's structure or ground state is in some doubt; see the notes after the results.", "structure": {"cell": {"a": 6.924}, "sites": [["Tb", "4a", 0, 0, 0], ["Ni", "16e", 0.6241, 0.6241, 0.6241], ["Au", "4c", 0.25, 0.25, 0.25]], "relaxed_in": "r²SCAN", "starting_structure": "a calculated one from the Materials Project", "slab": {"atoms": 36, "thickness_A": 10.4, "surface_cell": {"a": 6.92, "b": 6.92, "gamma": 90.0}}}, "values": {"surface_energy_J_per_m2": 1.94, "work_function_eV": 4.66, "tensile_surface_stress_averaged_over_directions_N_per_m": 1.2, "outer_atoms_move_out_from_slab_middle_A": {"Au": -0.23}, "moment_within_spheres_of_topmost_atoms_μB": {"Ni": 0.52}, "their_moment_within_spheres_in_the_crystal_μB": {"Ni": 0.42}}, "ground_state": {"method": "r²SCAN", "program": "our DFT code", "energy_above_hull_meV_per_atom": 27, "magnetic_order_without_4f_moments": "ferromagnetic"}, "notes_on_the_results": {"notes": ["Another cut of this face gives 2.01 J/m², as the mean of its two sides.", "The remaining notes are on the crystal's structure and ground state.", "Learned potentials relaxed some other structures of this formula and put them higher, and DFT didn't calculate them, so one may still be lower.", "DFT often gives a metal weak moments, outside its 4f shells, that the real one lacks, so this one's may not be real. In the real crystal, ordered 4f spins can induce such weak moments, and set their order."]}, "run_times": {"this_property": ["The learned potential PET-OMat, first guess at the structure, which DFT may not use (6 atoms): 12 s on 4 vCPUs (AMD EPYC).", "The learned potential PET-OMat, screening and relaxations of candidate slabs, 3 runs (at most 96 atoms): from 46 s (1 face) to 2.2 min (7 faces) on 16 vCPUs (AMD EPYC), summing to 4.0 min.", "Our DFT code, r²SCAN relaxation in a fixed cell, 6 runs (spin-polarised, cell with vacuum): from 29 s (18 atoms, 64 k-points, 4 steps) to 3.3 min (30 atoms, 48 k-points, 4 steps) on 16 vCPUs (AMD EPYC), summing to 10 min.", "Our DFT code, r²SCAN single point, 8 runs (spin-polarised): from 26 s (18 atoms, 144 k-points, cell with vacuum) to 3.5 min (30 atoms, 96 k-points, cell with vacuum) on 16 vCPUs (AMD EPYC), summing to 16 min.", "Our DFT code, r²SCAN single point, 2 runs (6 atoms, spin-polarised): 5.1 min (2,448 k-points) and 5.7 min (2,736 k-points) on 4 vCPUs (AMD EPYC).", "Together these used 8.8 vCPU-hours.", "These runs were for 6 cuts of its faces together."]}}